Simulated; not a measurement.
{"formula": "Y7Bi4", "space_group": "C2/m", "property": "relaxed structure and formation energy", "method": {"name": "r²SCAN+rVV10", "program": "dft", "known_error": "On compounds with a large volume per atom in our tests, it missed measured formation enthalpies by 0.06 eV per atom and volumes by 1.7% on average. Its competing phases and elements may have used any of our builds. Put on one zero, their energies agreed within 0.13 meV per atom in nine of ten, but about one magnetic run in fifty ended in another state."}, "notes": ["A learned potential took the relaxation's first steps, and DFT finished it. No distortion of lower symmetry was looked for, except any that an order of spins or orbitals brings, so the crystal may be unstable against one.", "The values with spin–orbit coupling rest on a further run, with no atom moved and the spins started along c. All the others leave it out. In our tests on four compounds of Pb, formation energies lay 0.12 eV per atom below measured enthalpies on average without the coupling, and 0.03 below with it.", "The hull is built from a list of measured and predicted phases of these elements, in the same method. Most of those were relaxed by a learned potential and then loosely by DFT, which in a few left the potential's cell as it was.", "In our tests the cohesive energies of 22 transition metals missed by 0.4 eV per atom on average, and a compound carries its elements' errors in proportion.", "Without spin–orbit coupling, which lowers free atoms of Tl, Pb, Bi and Po, the cohesive energy is too high.", "The states at the Fermi level are averaged over about 0.1 eV.", "A label such as Y1 counts that element's sites, in the structure's order.", "The formation energy is relative to hcp Y (ferromagnetic in r²SCAN+rVV10, unlike the real metal; the moments lower that metal by about 40 meV per Y atom) and rhombohedral Bi.", "Our list of phases has no other structure of this formula, so none was compared."], "caution": "Some of these results are doubtful; see the notes after them.", "structure": {"cell": {"a": 18.196, "b": 4.348, "c": 17.41, "beta": 105.66}, "sites": [["Y", "2a", 0, 0, 0], ["Y", "2d", 0, 0.5, 0.5], ["Y", "4i", -0.0002, 0, 0.3377], ["Y", "4i", 0.1781, 0, 0.5443], ["Y", "4i", 0.1936, 0, 0.3062], ["Y", "4i", 0.2051, 0, 0.7931], ["Y", "4i", 0.341, 0, 0.0338], ["Y", "4i", 0.4257, 0, 0.8336], ["Bi", "4i", 0.0583, 0, 0.8482], ["Bi", "4i", 0.182, 0, 0.1068], ["Bi", "4i", 0.3699, 0, 0.5977], ["Bi", "4i", 0.3706, 0, 0.34]], "relaxed_in": "r²SCAN+rVV10", "before_relaxation": {"source": "a calculated one from the Open Quantum Materials Database", "space_group": "C2/m", "cell": {"a": 18.264, "b": 4.357, "c": 17.309, "beta": 105.38}, "sites": [["Y", "2a", 0, 0, 0], ["Y", "2d", 0, 0.5, 0.5], ["Y", "4i", 0.0016, 0, 0.3371], ["Y", "4i", 0.1766, 0, 0.5424], ["Y", "4i", 0.1945, 0, 0.3052], ["Y", "4i", 0.2083, 0, 0.7958], ["Y", "4i", 0.3373, 0, 0.0328], ["Y", "4i", 0.4298, 0, 0.8252], ["Bi", "4i", 0.0617, 0, 0.8498], ["Bi", "4i", 0.1769, 0, 0.1078], ["Bi", "4i", 0.3678, 0, 0.5987], ["Bi", "4i", 0.3712, 0, 0.3394]]}}, "values": {"formation_energy_eV_per_atom": -0.821, "energy_above_hull_meV_per_atom": 41, "cohesive_energy_eV_per_atom": 4.51, "band_gap_eV": 0.0, "states_at_fermi_level_per_eV_per_atom": 0.65, "unenhanced_sommerfeld_coefficient_mJ_per_K2_per_mol_of_atoms": 1.52, "density_g_per_cm3": 7.3, "volume_Å3_per_atom": 30.15, "magnetic_order": "ferromagnetic", "kind_of_order_is_decided_in_this_method": false, "net_moment_μB_per_formula_unit": 4.45, "formation_energy_with_spin_orbit_eV_per_atom": -0.796, "band_gap_with_spin_orbit_eV": 0.0, "states_at_fermi_level_with_spin_orbit_per_eV_per_atom": 0.65, "dimensions_of_bonding": 3, "is_polar": false, "nearest_neighbours_Å": {"Y–Bi": 3.07}, "neighbours": {"Y1 and Y2": "4 Bi at 3.10 to 3.33 Å and 8 Y at 3.56 to 3.80 Å", "Y3": "5 Bi (1 at 3.12, 2 at 3.19 and 2 at 3.21 Å) and 4 Y (2 at 3.56, 1 at 3.71 and 1 at 3.81 Å)", "Y4 and Y7": "5 Bi at 3.20 to 3.46 Å and 6 Y at 3.70 to 4.02 Å", "Y5": "4 Bi (1 at 3.11, 2 at 3.15 and 1 at 3.42 Å) and 7 Y at 3.54 to 3.71 Å", "Y6": "5 Bi (1 at 3.07, 2 at 3.17 and 2 at 3.21 Å) and 6 Y at 3.58 to 3.98 Å", "Y8": "5 Bi (2 at 3.21, 2 at 3.28 and 1 at 3.96 Å) and 5 Y (2 at 3.54, 2 at 3.58 and 1 at 3.88 Å)", "Bi1": "7 Y at 3.07 to 3.21 Å", "Bi2": "9 Y at 3.17 to 3.46 Å", "Bi3": "9 Y (8 at 3.15 to 3.36 and 1 at 3.96 Å)", "Bi4": "8 Y at 3.11 to 3.24 Å"}, "lowest_mixture_of_other_formulas": [{"formula": "Y5Bi3", "space_group": "Pnma", "share_of_atoms": 0.97, "formation_energy_eV_per_atom": -0.889, "structure_is_from": "the Materials Project"}, {"formula": "Y", "share_of_atoms": 0.03}], "energy_above_that_mixture_meV_per_atom": 41}, "notes_on_the_results": {"notes": ["The magnetic order is undecided, since the lowest states are too close to rank with confidence. DFT often gives a metal weak moments that the real one lacks, so this one's may not be real."]}, "run_times": {"relaxation_and_ground_state": ["The learned potential PET-MAD, first guess at the structure, which DFT may not use (22 atoms): 13 s on 4 vCPUs (AMD EPYC).", "r²SCAN+rVV10 single point, 68 runs: from 24 s (22 atoms, 80 k-points, light settings) to 11 min (44 atoms, 40 k-points, spin-polarised, light settings) on 16 vCPUs, summing to 3.4 h.", "r²SCAN+rVV10 relaxation, 5 runs (spin-polarised): from 3.2 min (22 atoms, 80 k-points, 4 steps) to 17 min (44 atoms, 40 k-points, 6 steps) on 16 vCPUs (Intel Xeon), summing to 32 min.", "r²SCAN+rVV10 single point, 2 runs (22 atoms, 80 k-points, spin-polarised, light settings): 19 to 33 min each on 16 vCPUs (Intel Xeon).", "r²SCAN+rVV10 single point with band energies (22 atoms, 180 k-points, bands at 111 k-points, spin-polarised): 5.4 min on 16 vCPUs (Intel Xeon).", "r²SCAN+rVV10 single point with density of states (22 atoms, 40 k-points, 320-point k-mesh for the density of states, spin-polarised): 1.7 min on 16 vCPUs (Intel Xeon).", "r²SCAN+rVV10+SOC single point with density of states (22 atoms, 40 k-points, 320-point k-mesh for the density of states): 7.0 min on 16 vCPUs (Intel Xeon).", "Together these used 80 vCPU-hours."]}}